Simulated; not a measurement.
{"conductor": "Al3Sc (L12)", "boundary": "Σ11 (113)[1-10] symmetric tilt boundary", "disorientation_deg": 50.5, "guest": "C as an interstitial", "series": ["The resistance that guests add to the Σ11 (113)[1-10] symmetric tilt boundary of Al3Sc (L12)", "The resistance that C adds to conductors' grain boundaries"], "method": "Landauer transmission at zero bias between two semi-infinite perfect crystals, from plane-wave PAW DFT in our DFT code, in r²SCAN, PBEsol and LAK (the meta-GGA of Lebeda, Aschebrock and Kümmel), all on one structure. The junction's potential comes from a slab of 157 atoms, with about 15 Å or more of each crystal, k-points that span 38 Å or more, a Gaussian smearing of 0.1 eV and no search for lower electronic states. Each crystal's potential comes from a bulk run of its own. The plane waves fade out smoothly around 390 eV in r²SCAN, 390 eV in PBEsol and 570 eV in LAK. The conductance per area, G, is averaged over the electrons' energies at 300 K, with the atoms at rest, and is summed over 598 inequivalent k-points in r²SCAN, which the program refined. With G₁ and G₂ the perfect crystals' ballistic conductances, the specific resistance is 1/G − (1/G₁ + 1/G₂)/2, a formula that takes the arriving electrons' directions to be randomised. 1 fΩ m² is 10⁻¹⁵ Ω m². Those sizes and methods are of the cell with 1.81 guests per nm². The clean boundary has the same cutoffs, in its own repeat.", "structure_found_by": "The clean boundary is flat, ordered and at 0 K. 1,468 trials on interatomic potentials, ranked by the learned potential PET-MAD, proposed its forms, at the crystal's own composition. r²SCAN relaxed the best in a periodic bicrystal, whose boundaries are about 14 Å apart, and this is the lowest that ended soundly, or the simplest that ties with it. It was then set between two perfect crystals at r²SCAN's lattice, which were held at the offset of that bicrystal's grains, and r²SCAN relaxed the 19 Å between them again, in a slab with about 7 Å or more of each. At 0.9 guests per nm², a learned potential proposed the guest's sites, r²SCAN relaxed 6 of them, and the lowest sound one was taken. Each denser cell starts from that site in a smaller repeat, with no new search, so it needn't be the lowest form at its coverage, and whether it would form wasn't calculated. Every cell was relaxed as a bicrystal with guests at one of its two boundaries, whose grains could part and slide, and then between perfect crystals as the clean one was. The guests are an ordered array, and not a random one. The dilute guest had no moment over 0.1 μB, so no cell has spin.", "tests": "On 15 ordered grain boundaries in 11 conductors, 25 Å of each crystal in the slab changed the resistance by at most 0.5%. Relaxing a region about 10 Å thicker around each of those boundaries changed its resistance by at most 2%. As a second code, SIESTA with TBtrans repeated 200 of our smaller ordered boundaries in PBEsol, on the same structures and by the same formula. Of those, 95 had a guest, and 183 were drawn at random. It gave no result on 2 more. Our DFT code's whole resistance differed from SIESTA's by a median 1.3%, and by at most 20%. In seven null tests, in which the guest was the host's own atom in a shaken supercell, the resistance came within 1.5% of the clean boundary's, and our margin for a real change is twice that. Without the refined run, what the guests add in the main method moved by a median 0.2% of the clean boundary's resistance, and by at most 3%, in 51 cells of 19 cases. A null test at copper's coherent twin was then 3.6% off, so without that run the margin is 7% at a boundary that reflects under a tenth.", "lab_check": "We found no usable measurement of what a known amount of an impurity adds to a boundary's resistance. On elemental metals' clean boundaries this method missed its lab check, as in earlier studies, since real polycrystals resisted up to several times as much.", "the_dilute_site": {"about": "In r²SCAN, PBEsol and RPBE, on r²SCAN's structures, scaled to each method's lattice, at a fixed length and at 0 K. A negative energy favours the boundary over the guest's lowest such site in the bulk. In 20 tests, twice the area moved such an energy by about 0.04 eV on average (3 to 6% of the mean size), and by 0.2 eV at most. The lab check above isn't of these energies.", "sort": "an added atom", "distance_from_the_boundary's_plane_A": 1.9, "segregation_energy_eV": {"r²SCAN": -0.43, "PBEsol": -0.41, "RPBE": -0.37}}, "by_coverage": [{"guests_per_nm2": 0.9, "guests'_spacing_along_their_rows_and_between_those_A": [10.0, 11.1], "doubts": ["Some of these results are doubtful; see the notes after them."], "results": {"r²SCAN": {"specific_resistance_fOhm_m2": 1.83, "conductance_per_fOhm_m2": 0.2793, "perfect_crystal's_ballistic_conductance_per_fOhm_m2": 0.572, "percent_of_channels_reflected": 51.2, "program's_estimate_of_the_k_sum's_error_in_the_conductance_percent": 0.7}, "PBEsol": {"specific_resistance_fOhm_m2": 1.79, "conductance_per_fOhm_m2": 0.2834, "perfect_crystal's_ballistic_conductance_per_fOhm_m2": 0.575, "percent_of_channels_reflected": 50.7, "program's_estimate_of_the_k_sum's_error_in_the_conductance_percent": 0.7}, "LAK": {"specific_resistance_fOhm_m2": 1.88, "conductance_per_fOhm_m2": 0.2754, "perfect_crystal's_ballistic_conductance_per_fOhm_m2": 0.571, "percent_of_channels_reflected": 51.8, "program's_estimate_of_the_k_sum's_error_in_the_conductance_percent": 0.8}}, "clean_boundary's_specific_resistance_fOhm_m2": {"r²SCAN": 1.74, "PBEsol": 1.71, "LAK": 1.78}, "added_resistance_fOhm_m2": {"r²SCAN": 0.09, "PBEsol": 0.07, "LAK": 0.1}, "added_as_percent_of_the_clean": {"r²SCAN": 5, "PBEsol": 4, "LAK": 6}, "agreement": "All 3 methods with a value have it raise the resistance, by 4% to 6%.", "in_r²SCAN": {"guest's_neighbours_within_1.25_times_its_shortest_bonds_A": {"Al": [2.03, 2.04, 2.04, 2.04], "Sc": [2.2, 2.21]}, "widening_over_the_clean_boundary_A": 0.05, "grains'_slide_from_the_start_A": 0.04, "largest_change_in_a_distance_under_3.5_A_from_the_start_A": 0.01, "guest's_Bader_charge_e": -3.22}, "notes_on_the_results": {"doubts": ["In r²SCAN and PBEsol and LAK this cell or the clean one lacks the second, refined self-consistent run, so their difference is less sure."]}}, {"guests_per_nm2": 1.81, "guests'_spacing_along_their_rows_and_between_those_A": [5.8, 9.6], "doubts": ["Some of these results are doubtful; see the notes after them."], "results": {"r²SCAN": {"specific_resistance_fOhm_m2": 1.99, "conductance_per_fOhm_m2": 0.2679, "perfect_crystal's_ballistic_conductance_per_fOhm_m2": 0.572, "percent_of_channels_reflected": 53.2, "program's_estimate_of_the_k_sum's_error_in_the_conductance_percent": 0.8}, "PBEsol": {"specific_resistance_fOhm_m2": 1.94, "conductance_per_fOhm_m2": 0.2715, "perfect_crystal's_ballistic_conductance_per_fOhm_m2": 0.575, "percent_of_channels_reflected": 52.8, "program's_estimate_of_the_k_sum's_error_in_the_conductance_percent": 0.8}, "LAK": {"specific_resistance_fOhm_m2": 2.03, "conductance_per_fOhm_m2": 0.2645, "perfect_crystal's_ballistic_conductance_per_fOhm_m2": 0.571, "percent_of_channels_reflected": 53.7, "program's_estimate_of_the_k_sum's_error_in_the_conductance_percent": 0.8}}, "clean_boundary's_specific_resistance_fOhm_m2": {"r²SCAN": 1.74, "PBEsol": 1.71, "LAK": 1.78}, "added_resistance_fOhm_m2": {"r²SCAN": 0.25, "PBEsol": 0.23, "LAK": 0.25}, "added_as_percent_of_the_clean": {"r²SCAN": 14, "PBEsol": 13, "LAK": 14}, "agreement": "All 3 methods with a value have it raise the resistance, by 13% to 14%.", "in_r²SCAN": {"guest's_neighbours_within_1.25_times_its_shortest_bonds_A": {"Al": [2.04, 2.04, 2.04, 2.04], "Sc": [2.21, 2.22]}, "widening_over_the_clean_boundary_A": 0.11, "grains'_slide_from_the_start_A": 0.11, "largest_change_in_a_distance_under_3.5_A_from_the_start_A": 0.11, "guest's_Bader_charge_e": -3.23}, "notes_on_the_results": {"doubts": ["In r²SCAN and PBEsol and LAK this cell or the clean one lacks the second, refined self-consistent run, so their difference is less sure."]}}], "the_boundary": {"about": "In r²SCAN, for the clean boundary in the periodic bicrystal. A bond joins unlike atoms within 3.61 Å. An atom is disturbed if its neighbours lie, as a root mean square, over a tenth of the shortest bond from their places in either grain.", "lattice_constants_A": [4.087, 4.087, 4.087], "energy_J_m2": 0.538, "excess_volume_A3_per_A2": 0.29, "repeat's_area_A2": 55.4, "the_boundary's_plane_is": "a mirror", "disturbed_atoms_per_nm2": 21.7, "net_bonds_missing_per_nm2": 7.2, "shortest_distances_A": {"bicrystal": {"Al–Al": 2.71, "Al–Sc": 2.82, "Sc–Sc": 2.94}, "bulk": {"Al–Al": 2.89, "Al–Sc": 2.89, "Sc–Sc": 4.09}}}, "structure_at_1.81_guests_per_nm2": {"guest's_place_among_the_atoms_between_counted_from_0": 24, "repeat_in_the_plane_A": [[5.7793, 0.0, 0.0], [2.8897, 9.584, 0.0]], "lower_crystal": {"fills_the_heights_below_A": 4.45, "vectors_A": [[5.7793, 0.0, 0.0], [2.8897, 9.584, 0.0], [2.8897, 2.6138, 1.2322]], "atoms_A": [["Sc", 4.335, 5.669, 5.066], ["Al", 2.89, 6.105, 7.53], ["Al", 5.779, 6.105, 7.53], ["Al", 4.335, 8.283, 6.298]]}, "atoms_between_A": [["Al", 2.89, 0.871, 5.072], ["Al", 5.779, 0.871, 5.072], ["Al", 7.224, 5.663, 5.073], ["Sc", 4.335, 5.658, 5.064], ["Al", 5.778, 3.484, 6.312], ["Al", 2.891, 3.484, 6.312], ["Al", 4.335, 8.275, 6.299], ["Sc", 7.224, 8.272, 6.318], ["Al", 5.768, 6.09, 7.512], ["Al", 2.901, 6.09, 7.512], ["Al", 4.335, 1.313, 7.544], ["Sc", 1.445, 1.309, 7.544], ["Al", 2.896, 8.729, 8.762], ["Al", 5.773, 8.729, 8.762], ["Al", 1.445, 3.902, 8.777], ["Sc", 4.335, 3.93, 8.822], ["Sc", 7.224, 6.554, 9.963], ["Al", 4.335, 6.545, 9.966], ["Al", 5.792, 1.737, 10.024], ["Al", 2.877, 1.737, 10.024], ["Sc", 4.335, 9.116, 11.242], ["Al", 7.224, 9.153, 11.274], ["Al", 2.872, 4.361, 11.329], ["Al", 5.798, 4.361, 11.33], ["C", 7.224, 5.666, 11.983], ["Sc", 4.335, 2.18, 12.435], ["Al", 1.445, 2.084, 12.519], ["Al", 2.908, 6.955, 12.57], ["Al", 5.761, 6.955, 12.57], ["Al", 2.923, 9.509, 13.892], ["Al", 5.746, 9.509, 13.892], ["Sc", 1.445, 4.644, 13.958], ["Al", 4.335, 4.784, 13.984], ["Al", 5.763, 6.898, 15.298], ["Al", 2.907, 6.898, 15.298], ["Al", 1.445, 2.061, 15.334], ["Sc", 4.335, 2.063, 15.393], ["Al", 7.225, 9.006, 16.495], ["Al", 2.89, 4.269, 16.519], ["Al", 5.78, 4.269, 16.519], ["Sc", 4.335, 9.059, 16.541], ["Al", 4.335, 6.418, 17.752], ["Sc", 7.225, 6.424, 17.769], ["Al", 2.892, 1.623, 17.789], ["Al", 5.778, 1.623, 17.789], ["Al", 1.445, 3.802, 18.989], ["Sc", 4.335, 3.805, 19.0], ["Al", 2.888, 8.598, 19.009], ["Al", 5.782, 8.598, 19.009], ["Sc", 1.445, 1.192, 20.247], ["Al", 5.78, 5.987, 20.238], ["Al", 2.89, 5.987, 20.238], ["Al", 4.335, 1.192, 20.253], ["Al", 5.783, 3.375, 21.476], ["Al", 2.887, 3.375, 21.476], ["Al", 4.335, 8.163, 21.475], ["Sc", 7.225, 8.164, 21.479], ["Al", 2.889, 0.759, 22.713], ["Al", 5.78, 0.759, 22.713], ["Al", 7.225, 5.553, 22.704], ["Sc", 4.335, 5.552, 22.706]], "upper_crystal": {"fills_the_heights_above_A": 23.331, "vectors_A": [[-5.7793, 0.0, 0.0], [-2.8897, -9.584, 0.0], [-2.8897, -2.6138, 1.2322]], "atoms_A": [["Sc", 4.335, 3.815, 19.019], ["Al", 5.78, 3.38, 21.483], ["Al", 2.89, 3.38, 21.483], ["Al", 4.335, 1.202, 20.251]]}}, "run_times": ["r²SCAN relaxation between two leads, in our DFT code (108 atoms): 16 s on one H200.", "r²SCAN relaxation of a bicrystal and its third vector, in our DFT code, 4 runs (88 to 177 atoms): 26 to 262 s each on 32 vCPUs (AMD EPYC, AMD EPYC 9755, Intel Xeon).", "r²SCAN relaxation between two leads, in our DFT code, 2 runs (109 to 217 atoms): 167 to 353 s each on 32 vCPUs (AMD EPYC 9755, Intel Xeon).", "r²SCAN transmission in our DFT code (313 atoms): 289 s on one H100.", "PBEsol transmission in our DFT code (313 atoms): 255 s on one H100.", "LAK transmission in our DFT code (313 atoms): 499 s on one H100.", "r²SCAN transmission in our DFT code, 2 runs (156 to 157 atoms): 1,448 to 1,793 s each on 32 vCPUs (AMD EPYC 9755).", "PBEsol transmission in our DFT code, 2 runs (156 to 157 atoms): 1,278 to 1,838 s each on 32 vCPUs (AMD EPYC 9755, Intel Xeon).", "LAK transmission in our DFT code, 2 runs (156 to 157 atoms): 1,831 to 2,196 s each on 32 vCPUs (AMD EPYC, AMD EPYC 9755)."]}